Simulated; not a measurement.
{"formula": "CaSnN2", "space_group": "Pna2_1", "property": "elastic stiffness", "method": {"name": "r²SCAN, from the stresses under strains of about 1% with the atoms relaxed, at 0 K", "program": "dft", "known_error": "In our tests of r²SCAN on semiconductors and insulators without moments, the bulk modulus was typically 6% from the measured one (167 crystals), and the shear modulus 4%, mostly too high (57)."}, "notes": ["The constants are the independent ones, in Voigt's notation, with x along a and y in the plane of a and b.", "The first three moduli are a polycrystal's, as Hill's means of Reuss's and Voigt's bounds, and they give the sound speeds and the Debye temperature. The hydrostatic bulk modulus is a single crystal's, in the limit of zero pressure. The minimum conductivity is Cahill's estimate of what vibrations alone would carry in the same solid fully disordered, at high temperature, and isn't the crystal's.", "An elastically stable crystal can still have unstable vibrations.", "The values leave out spin–orbit coupling.", "The remaining notes are on the crystal's structure and ground state.", "The gap in r²SCAN is typically 20 to 30% too narrow, by our tests."], "structure": {"cell": {"a": 6.11, "b": 7.708, "c": 5.603}, "sites": [["Ca", "4a", 0.0824, 0.1229, 0], ["Sn", "4a", 0.0695, 0.6271, 0.0167], ["N", "4a", 0.0487, 0.6031, 0.3849], ["N", "4a", 0.0997, 0.1471, 0.4303]], "relaxed_in": "r²SCAN", "starting_structure": "a calculated one from the Materials Project"}, "values": {"bulk_modulus_GPa": 102, "shear_modulus_GPa": 37.1, "young_modulus_GPa": 99.2, "poisson_ratio": 0.34, "elastically_stable": true, "elastic_constants_GPa": {"C11": 138, "C12": 116, "C13": 64.5, "C22": 175, "C23": 98.7, "C33": 119, "C44": 61.3, "C55": 39.5, "C66": 54.9}, "density_g_per_cm3": 4.7, "hydrostatic_bulk_modulus_GPa": 94.2, "bulk_modulus_bounds_GPa": [94.2, 110], "shear_modulus_bounds_GPa": [32.7, 41.4], "universal_anisotropy_index": 1.5, "bulk_over_shear_modulus": 2.76, "young_moduli_along_x_y_z_GPa": [61.3, 55.4, 63.8], "linear_compressibilities_along_x_y_z_per_TPa": [5.6, -1.91, 6.93], "longitudinal_sound_speed_km_per_s": 5.68, "transverse_sound_speed_km_per_s": 2.81, "mean_sound_speed_km_per_s": 3.15, "debye_temperature_K": 369, "minimum_lattice_thermal_conductivity_W_per_m_K": 0.97}, "ground_state": {"method": "r²SCAN", "program": "dft", "energy_above_hull_meV_per_atom": 25, "magnetic_order": "none"}, "notes_on_the_results": {"notes": ["The remaining notes are on the crystal's structure and ground state.", "The crystal lies 25 meV per atom above another structure of this formula, one from Alexandria in space group R-3m."]}, "run_times": {"this_property": ["r²SCAN relaxation in a fixed cell for the elastic constants, 6 runs (16 atoms, 72 k-points): from 31 s to 85 s (both of those: 4 steps) on 4 vCPUs, summing to 4.8 min."]}}